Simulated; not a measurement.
{"material": "amorphous SiO₂/largely crystalline HfO₂ with an oxide layer of 50% Ac and 50% Hg", "family": "dipole layers between amorphous silica and largely crystalline hafnia", "design": {"dopant": "Hg", "codopant": "Ac", "share": 50}, "added_cations_1e14_per_cm2": {"Ac": 3.63, "Hg": 3.63}, "method": "Learned potentials made this structure. NEP89 quenched the two films, and PET-MAD relaxed them, and then, with every mass set to 25 u, melted the middle of the stack at 5000 K, held it at 3200 K for 4.5 ps, cooled it to 1400 K in 9 ps and then to 100 K, and relaxed it. r²SCAN at 500 eV (PAW, Γ point, dipole correction) then relaxed it for up to 12 steps, towards 0.12 eV/Å. Atoms tagged 0 stayed where the potentials put them, and those tagged 2 moved as one body. The undoped stacks' and crystalline oxides' values were calculated beforehand in the DFT code, with the same PAW files. A threshold shift is the vacuum step of a blank, which is the same stack with a layer of HfO₂, less this stack's.", "check_against_measurements": "This method missed its check: for six elements, differences between mean shifts were 0.32 V off, where 0.25 was allowed and predicting no change gives 0.44. That supports a large change's direction, and not its size. The other quantities are unchecked. No measured shift was compared for Ac. No measured shift was compared for Hg.", "limits": "There is no silicon channel, gate metal or fixed charge, and the layer was put at the interface by hand. The potentials have no explicit long-range electrostatics. PET-MAD's energies favour large dipoles more than r²SCAN's do, so it probably exaggerates differences between layers. The slab's free faces can set its gap. The melt's height is fixed by an assumed volume for each oxide, which the added thickness mostly repeats.", "note": "This is one small glass. Its step scatters from glass to glass by 0.6 to 1.2 V, depending on the layer, so only the mean of many is a prediction. A state's shares are as the DFT code divides it among the atoms, and another division would give other shares.", "zero_of_the_shifts": "The blank only adds HfO₂ to HfO₂, which should shift nothing, yet its vacuum step lies 0.26 ± 0.05 V from that of the stack with no layer, for an unknown cause. So the zero of these shifts is unsure by about that much, and those from the blank were mostly more negative than the measured ones.", "left_out_of_the_mean_because": "the gap was under 0.2 eV", "r2SCAN": {"vacuum_step_hafnia_less_silica_eV": -0.458, "slab_gap_eV": 0.027, "highest_filled_state_shares": {"O": 0.95, "Si": 0.0, "Hf": 0.04, "Hg": 0.0, "Ac": 0.0}, "lowest_empty_state_shares": {"O": 0.96, "Si": 0.01, "Hf": 0.02, "Hg": 0.0, "Ac": 0.02}, "threshold_shift_V": -0.772, "largest_force_left_eV_per_angstrom": 0.096, "dopants": {"Ac": {"effective_coordination_number": 5.84, "oxygen_bond_angstrom": 2.526, "share_of_its_oxygens_on_Si": 0.32, "share_of_its_oxygens_on_Hf": 0.63}, "Hg": {"effective_coordination_number": 1.92, "oxygen_bond_angstrom": 2.128, "share_of_its_oxygens_on_Si": 0.57, "share_of_its_oxygens_on_Hf": 0.43}}, "Si_O_Si_bridges": 43, "oxygens_on_one_Si": 10, "O_O_bonds": 0}, "structure_from_the_learned_potentials": {"cell_angstrom": [10.5, 10.5, 29.0], "elements": "O Si O O Si Si O O O O O Si O Si O Si O O Si O O O O Si Si O Si O Si O Si O O O Si Si O O Si O O O Si O Si O Si Si Si O O O Si Si O O O Si O O O O O O O Si O O O O O O O O O Hf Hf O O O O O O O O Hf O O O O O O O Hf O O O O O O Hf Hf O O O O Hf O Hf Hf O O O Hf Hf O O O O Hf O O O Hf O Hf O O O Hf Hf Hf O Hf O Hf O Hf Hf Hf Hf O O Hf Hg O Ac O Ac Ac Hg O Hg Hg O Ac O O O O O O", "tags": "100000110010011000101101101111001010101110010001001100001110001000001010212211122222122112221212211112211111122111121221112122222222221111221111111111111111111111", "positions_angstrom": [[8.324, 9.486, 9.427], [5.124, 1.172, 6.026], [5.323, 3.706, 8.364], [8.865, 1.651, 5.729], [7.66, 2.62, 6.248], [10.136, 1.412, 6.699], [4.819, 2.275, 14.742], [3.975, 0.392, 10.202], [8.237, 4.099, 5.995], [4.528, 6.225, 8.37], [10.197, 8.989, 11.617], [8.641, 9.618, 7.856], [7.549, 8.554, 5.004], [5.363, 0.688, 10.974], [2.853, 2.82, 11.941], [0.167, 6.698, 8.39], [8.772, 8.165, 7.154], [3.753, 8.69, 8.831], [2.972, 10.054, 9.228], [9.89, 0.076, 7.577], [9.707, 3.72, 10.334], [5.233, 1.311, 12.45], [0.75, 8.021, 7.594], [9.55, 7.516, 11.234], [8.343, 5.662, 18.863], [2.434, 0.303, 7.89], [7.177, 8.783, 10.342], [7.956, 7.792, 11.336], [2.303, 3.678, 10.701], [3.436, 4.427, 9.831], [5.025, 7.752, 8.414], [9.002, 6.321, 5.185], [6.138, 1.821, 10.094], [10.246, 2.674, 7.727], [0.481, 10.361, 11.043], [6.013, 2.256, 8.561], [1.062, 0.463, 12.454], [3.163, 4.462, 6.966], [10.445, 2.538, 9.444], [1.321, 4.818, 11.309], [6.29, 9.874, 11.107], [3.552, 1.296, 5.646], [1.809, 5.321, 6.664], [4.962, 7.569, 17.939], [9.44, 5.14, 6.214], [1.423, 5.681, 8.217], [2.34, 0.419, 6.28], [10.259, 4.551, 11.725], [8.935, 7.883, 5.545], [7.305, 10.165, 7.131], [1.661, 9.74, 10.121], [10.056, 3.709, 13.048], [4.047, 4.688, 8.358], [1.264, 8.144, 6.044], [5.156, 1.198, 7.664], [0.493, 4.634, 5.944], [6.209, 7.853, 9.475], [5.312, 0.825, 14.083], [10.197, 1.052, 10.204], [9.471, 5.82, 7.691], [0.996, 1.225, 5.874], [10.416, 8.448, 5.141], [4.175, 10.223, 14.329], [2.024, 6.709, 5.798], [6.22, 2.295, 5.536], [6.49, 9.203, 6.083], [7.465, 2.416, 7.852], [5.609, 8.139, 6.938], [10.176, 7.193, 9.792], [2.268, 9.375, 5.757], [1.54, 2.739, 9.618], [5.518, 10.246, 5.348], [4.43, 5.132, 23.946], [3.183, 1.757, 19.552], [6.915, 10.381, 22.178], [8.39, 3.382, 23.565], [9.878, 3.462, 19.747], [2.98, 2.716, 16.897], [9.021, 7.162, 19.013], [1.665, 3.378, 22.18], [4.432, 8.63, 23.943], [6.912, 3.382, 22.183], [9.637, 3.39, 21.978], [4.433, 1.631, 23.943], [8.56, 6.322, 15.409], [5.8, 5.132, 22.473], [4.39, 10.383, 21.986], [8.286, 4.764, 20.176], [0.826, 4.303, 15.583], [1.665, 6.878, 22.182], [1.99, 1.626, 23.993], [9.685, 1.633, 23.932], [9.15, 4.6, 17.902], [0.551, 5.129, 22.465], [0.83, 3.127, 18.238], [7.244, 8.632, 23.994], [1.989, 5.126, 23.995], [5.621, 1.585, 20.342], [3.637, 5.043, 16.073], [0.441, 1.648, 20.377], [4.231, 10.496, 19.805], [0.554, 8.627, 22.462], [4.386, 6.884, 21.987], [0.537, 5.144, 20.314], [7.962, 10.022, 19.104], [5.585, 10.33, 18.274], [4.828, 3.51, 16.329], [1.991, 0.469, 16.011], [6.84, 8.423, 18.673], [0.555, 1.628, 22.462], [7.245, 1.63, 23.993], [9.986, 1.662, 15.005], [7.329, 8.518, 16.759], [9.8, 0.062, 19.814], [6.723, 6.625, 16.194], [1.99, 8.629, 23.993], [1.116, 6.437, 17.647], [6.914, 6.881, 22.183], [1.667, 10.379, 22.176], [1.944, 4.592, 17.231], [5.415, 5.103, 20.412], [3.354, 4.881, 18.916], [9.683, 5.134, 23.939], [4.395, 3.409, 19.825], [9.685, 8.63, 23.934], [8.391, 6.88, 23.566], [4.385, 3.387, 21.988], [9.637, 6.882, 21.977], [7.243, 5.131, 23.996], [3.135, 3.377, 23.572], [8.391, 10.38, 23.563], [5.802, 1.631, 22.471], [9.64, 10.382, 21.977], [3.137, 10.377, 23.569], [0.291, 8.843, 20.306], [1.805, 1.236, 17.885], [5.477, 8.55, 20.293], [4.305, 6.695, 19.689], [3.137, 6.877, 23.572], [5.803, 8.632, 22.471], [6.922, 1.434, 18.648], [2.85, 10.015, 18.463], [8.529, 1.917, 19.672], [0.639, 6.984, 19.516], [5.043, 5.979, 13.653], [6.794, 0.423, 14.499], [1.604, 2.328, 14.303], [1.788, 7.9, 15.022], [8.7, 10.472, 15.868], [3.638, 8.971, 16.336], [1.518, 9.44, 13.751], [2.574, 7.481, 19.748], [10.493, 6.961, 15.455], [4.764, 3.754, 12.516], [5.569, 3.024, 18.183], [8.907, 3.737, 15.542], [10.478, 0.271, 17.955], [9.733, 6.114, 12.027], [6.927, 6.212, 18.234], [6.466, 4.639, 15.782], [5.354, 7.461, 15.012], [7.71, 1.801, 16.88]]}, "structure_after_r2SCAN": {"cell_angstrom": [10.5, 10.5, 29.0], "elements": "O Si O O Si Si O O O O O Si O Si O Si O O Si O O O O Si Si O Si O Si O Si O O O Si Si O O Si O O O Si O Si O Si Si Si O O O Si Si O O O Si O O O O O O O Si O O O O O O O O O Hf Hf O O O O O O O O Hf O O O O O O O Hf O O O O O O Hf Hf O O O O Hf O Hf Hf O O O Hf Hf O O O O Hf O O O Hf O Hf O O O Hf Hf Hf O Hf O Hf O Hf Hf Hf Hf O O Hf Hg O Ac O Ac Ac Hg O Hg Hg O Ac O O O O O O", "tags": "100000110010011000101101101111001010101110010001001100001110001000001010212211122222122112221212211112211111122111121221112122222222221111221111111111111111111111", "positions_angstrom": [[8.316, 9.491, 9.425], [5.124, 1.172, 6.026], [5.323, 3.706, 8.364], [8.865, 1.651, 5.729], [7.66, 2.62, 6.248], [10.136, 1.412, 6.699], [5.071, 2.44, 14.668], [3.957, 0.392, 10.208], [8.237, 4.099, 5.995], [4.528, 6.225, 8.37], [10.183, 9.038, 11.584], [8.641, 9.618, 7.856], [7.549, 8.554, 5.004], [5.352, 0.675, 10.969], [2.989, 2.903, 11.918], [0.167, 6.698, 8.39], [8.772, 8.165, 7.154], [3.753, 8.69, 8.831], [2.967, 10.05, 9.224], [9.89, 0.076, 7.577], [9.72, 3.77, 10.296], [5.242, 1.309, 12.434], [0.75, 8.021, 7.594], [9.558, 7.55, 11.226], [8.504, 5.856, 18.75], [2.434, 0.303, 7.89], [7.173, 8.778, 10.338], [7.96, 7.805, 11.347], [2.33, 3.702, 10.703], [3.426, 4.467, 9.815], [5.025, 7.752, 8.414], [9.002, 6.321, 5.185], [6.134, 1.807, 10.089], [10.246, 2.674, 7.727], [0.473, 10.402, 10.992], [6.013, 2.256, 8.561], [1.099, 0.551, 12.358], [3.163, 4.462, 6.966], [10.454, 2.567, 9.433], [1.335, 4.829, 11.317], [6.265, 9.854, 11.095], [3.552, 1.296, 5.646], [1.809, 5.321, 6.664], [5.129, 7.666, 17.757], [9.44, 5.14, 6.214], [1.423, 5.681, 8.217], [2.34, 0.419, 6.28], [10.264, 4.586, 11.692], [8.935, 7.883, 5.545], [7.305, 10.165, 7.131], [1.637, 9.737, 10.082], [10.042, 3.732, 13.004], [4.047, 4.688, 8.358], [1.264, 8.144, 6.044], [5.156, 1.198, 7.664], [0.493, 4.634, 5.944], [6.22, 7.841, 9.465], [5.47, 0.952, 14.077], [10.171, 1.08, 10.158], [9.471, 5.82, 7.691], [0.996, 1.225, 5.874], [10.416, 8.448, 5.141], [4.299, 10.442, 14.529], [2.024, 6.709, 5.798], [6.22, 2.295, 5.536], [6.49, 9.203, 6.083], [7.465, 2.416, 7.852], [5.609, 8.139, 6.938], [10.16, 7.213, 9.78], [2.268, 9.375, 5.757], [1.548, 2.743, 9.65], [5.518, 10.246, 5.348], [4.6, 5.289, 23.804], [3.333, 1.939, 19.447], [7.084, 10.538, 22.037], [8.559, 3.538, 23.424], [10.01, 3.632, 19.635], [3.062, 2.79, 16.697], [9.228, 7.328, 18.85], [1.834, 3.535, 22.038], [4.602, 8.787, 23.801], [7.081, 3.539, 22.041], [9.806, 3.547, 21.836], [4.602, 1.788, 23.801], [8.56, 6.406, 15.298], [5.969, 5.289, 22.331], [4.559, 10.54, 21.844], [8.471, 4.994, 20.098], [0.883, 4.477, 15.492], [1.834, 7.035, 22.04], [2.16, 1.783, 23.851], [9.854, 1.79, 23.79], [9.246, 4.732, 17.813], [0.721, 5.285, 22.323], [0.966, 3.322, 18.135], [7.414, 8.789, 23.852], [2.159, 5.283, 23.853], [5.779, 1.739, 20.207], [3.685, 5.14, 15.91], [0.624, 1.785, 20.202], [4.393, 10.66, 19.679], [0.724, 8.784, 22.321], [4.556, 7.04, 21.846], [0.72, 5.293, 20.181], [8.178, 10.184, 18.825], [5.746, 10.466, 18.178], [4.926, 3.651, 16.238], [1.942, 0.654, 15.899], [6.984, 8.606, 18.526], [0.724, 1.784, 22.32], [7.415, 1.787, 23.851], [10.192, 1.726, 14.946], [7.418, 8.635, 16.607], [9.946, 0.211, 19.694], [6.72, 6.77, 16.11], [2.16, 8.786, 23.852], [1.259, 6.615, 17.52], [7.083, 7.038, 22.042], [1.837, 10.536, 22.035], [2.019, 4.794, 17.106], [5.59, 5.245, 20.273], [3.543, 5.008, 18.73], [9.852, 5.29, 23.797], [4.567, 3.566, 19.704], [9.854, 8.787, 23.792], [8.56, 7.036, 23.425], [4.554, 3.543, 21.846], [9.807, 7.039, 21.836], [7.412, 5.288, 23.854], [3.305, 3.534, 23.43], [8.56, 10.536, 23.422], [5.971, 1.787, 22.33], [9.81, 10.539, 21.836], [3.306, 10.534, 23.427], [0.464, 9.002, 20.173], [1.931, 1.466, 17.876], [5.63, 8.693, 20.141], [4.493, 6.836, 19.558], [3.306, 7.034, 23.43], [5.972, 8.788, 22.329], [7.077, 1.578, 18.503], [2.999, 10.221, 18.339], [8.681, 2.07, 19.554], [0.818, 7.143, 19.405], [5.264, 6.077, 13.418], [6.974, 0.509, 14.35], [1.786, 2.539, 14.198], [1.72, 8.012, 14.909], [8.881, 10.498, 15.857], [3.612, 8.932, 16.305], [1.483, 9.544, 13.653], [2.766, 7.632, 19.557], [10.433, 7.101, 15.271], [5.031, 3.802, 12.308], [5.702, 3.136, 18.048], [8.955, 3.834, 15.414], [10.664, 0.414, 17.843], [9.768, 6.152, 12.018], [7.077, 6.393, 18.171], [6.521, 4.781, 15.723], [5.392, 7.546, 14.846], [7.86, 1.916, 16.744]]}, "run_times": ["melt and quench of 2 cells with the learned potential PET-MAD, 64 runs (162 atoms): 2,187 to 12,971 s each on 4 vCPUs (AMD EPYC, Intel Xeon).", "r²SCAN relaxation, 117 runs (162 atoms): 395 to 4,771 s each on 16 vCPUs (AMD EPYC, Intel Xeon).", "HSE06 single point (162 atoms): 1,364 s on 16 vCPUs (AMD EPYC)."]}